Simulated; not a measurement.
{"formula": "RbBaTaSe4", "space_group": "P2_1/m", "property": "electric field gradients and quadrupole couplings", "method": {"name": "r²SCAN+rVV10", "program": "dft", "known_error": "In our tests on 74 crystals, 83 quadrupole couplings of various elements lay typically 10% from the measured ones, and within 25% four times in five, though small ones can be far off."}, "notes": ["The gradients are for atoms at rest. Vzz is the tensor's principal value of largest size. A coupling is the size of eQVzz/h, for the isotope's tabulated quadrupole moment Q (Stone, IAEA, INDC(NDS)-0833, 2021). A site's number counts its element's sites in the structure's order.", "Spin–orbit coupling is left out, which can move the gradients at and beside Ta. In our tests it moved some heavy elements' by next to nothing, and Bi's in Bi₂Se₃ by over half.", "The remaining notes are on the crystal's structure and ground state.", "The gap in r²SCAN+rVV10 is typically 20 to 30% too narrow, by our tests."], "caution": "Some of these results are doubtful; see the notes after them.", "structure": {"cell": {"a": 7.265, "b": 7.211, "c": 9.499, "beta": 108.5}, "sites": [["Rb", "2e", 0.2022, 0.25, 0.4229], ["Ba", "2e", 0.2743, 0.25, 0.9566], ["Ta", "2e", 0.6955, 0.25, 0.7956], ["Se", "2e", 0.8727, 0.25, 0.0564], ["Se", "2e", 0.906, 0.25, 0.6472], ["Se", "4f", 0.482, 0.5106, 0.7435]], "relaxed_in": "r²SCAN+rVV10", "starting_structure": "a calculated one from the Alexandria database"}, "values": {"sites": {"Rb": {"Vzz_1e21_V_per_m2": 0.94, "asymmetry": 0.38, "Vzz_axis": "at 65° to its shortest bond (to Se)", "isotope": "87Rb", "quadrupole_coupling_size_MHz": 3.04, "highest_NQR_line_MHz": 1.56}, "Ba": {"Vzz_1e21_V_per_m2": -5.59, "asymmetry": 0.92, "isotope": "137Ba", "quadrupole_coupling_size_MHz": 31.9, "highest_NQR_line_MHz": 18.1}, "Ta": {"Vzz_1e21_V_per_m2": -8.49, "asymmetry": 0.36, "isotope": "181Ta", "quadrupole_coupling_size_MHz": 651, "highest_NQR_line_MHz": 138}, "Se1": {"Vzz_1e21_V_per_m2": -2.32, "asymmetry": 0.31}, "Se2": {"Vzz_1e21_V_per_m2": -1.91, "asymmetry": 0.87}, "Se3": {"Vzz_1e21_V_per_m2": -2.39, "asymmetry": 0.33}}}, "ground_state": {"method": "r²SCAN+rVV10", "program": "dft", "energy_above_hull_meV_per_atom": 0, "magnetic_order": "none"}, "notes_on_the_results": {"notes": ["Where the asymmetry is near 1, Vzz's sign and axis say little."]}, "run_times": {"this_property": ["r²SCAN+rVV10 single point with electric field gradients (14 atoms, 80 k-points): 20 s on 16 vCPUs (Intel Xeon)."]}}